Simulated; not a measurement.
{"material": "amorphous SiO₂/largely crystalline HfO₂ with an oxide layer of 75% Sc and 25% C", "family": "dipole layers between amorphous silica and largely crystalline hafnia", "design": {"dopant": "Sc", "codopant": "C", "share": 25}, "added_cations_1e14_per_cm2": {"C": 1.81, "Sc": 5.44}, "method": "Learned potentials made this structure. NEP89 quenched the two films, and PET-MAD relaxed them, and then, with every mass set to 25 u, melted the middle of the stack at 5000 K, held it at 3200 K for 4.5 ps, cooled it to 1400 K in 9 ps and then to 100 K, and relaxed it. r²SCAN at 500 eV (PAW, Γ point, dipole correction) then relaxed it for up to 12 steps, towards 0.12 eV/Å. Atoms tagged 0 stayed where the potentials put them, and those tagged 2 moved as one body. The undoped stacks' and crystalline oxides' values were calculated beforehand in the DFT code, with the same PAW files. A threshold shift is the vacuum step of a blank, which is the same stack with a layer of HfO₂, less this stack's. In trials with C alone, no chain of bonds joined the silica to the hafnia in 12 of 16 cells. The shift of such a cell is that of two separate faces with the oxide between them, and not of a bonded gate stack. About half of the carbon was free CO₂.", "check_against_measurements": "This method missed its check: for six elements, differences between mean shifts were 0.32 V off, where 0.25 was allowed and predicting no change gives 0.44. That supports a large change's direction, and not its size. The other quantities are unchecked. No measured shift was compared for C. Measured with Sc alone, in other stacks: −0.05 V for a whole film of its oxide, with fixed charge taken out (Adachi et al., ECS Transactions 11(4), 157, 2007).", "limits": "There is no silicon channel, gate metal or fixed charge, and the layer was put at the interface by hand. The potentials have no explicit long-range electrostatics. PET-MAD's energies favour large dipoles more than r²SCAN's do, so it probably exaggerates differences between layers. The slab's free faces can set its gap. The melt's height is fixed by an assumed volume for each oxide, which the added thickness mostly repeats.", "note": "This is one small glass. Its step scatters from glass to glass by 0.6 to 1.2 V, depending on the layer, so only the mean of many is a prediction. A state's shares are as the DFT code divides it among the atoms, and another division would give other shares.", "zero_of_the_shifts": "The blank only adds HfO₂ to HfO₂, which should shift nothing, yet its vacuum step lies 0.26 ± 0.05 V from that of the stack with no layer, for an unknown cause. So the zero of these shifts is unsure by about that much, and those from the blank were mostly more negative than the measured ones. This layer's mean shift is negative from the blank and positive from the stack with no layer, so the calculation doesn't show which way it moves a threshold.", "threshold_shift_of_all_cells_V": {"mean": -0.112, "standard_error": 0.085, "cells": 128, "mean_from_the_stack_with_no_layer": 0.152}, "r2SCAN": {"vacuum_step_hafnia_less_silica_eV": -2.437, "slab_gap_eV": 3.034, "highest_filled_state_shares": {"O": 0.94, "Si": 0.02, "Hf": 0.0, "Sc": 0.03, "C": 0.0}, "lowest_empty_state_shares": {"O": 0.38, "Si": 0.0, "Hf": 0.61, "Sc": 0.0, "C": 0.0}, "threshold_shift_V": 1.049, "largest_force_left_eV_per_angstrom": 0.078, "dopants": {"C": {"effective_coordination_number": 2.45, "oxygen_bond_angstrom": 1.219, "share_of_its_oxygens_on_Si": 0.0, "share_of_its_oxygens_on_Hf": 0.4}, "Sc": {"effective_coordination_number": 4.4, "oxygen_bond_angstrom": 2.047, "share_of_its_oxygens_on_Si": 0.42, "share_of_its_oxygens_on_Hf": 0.5}}, "Si_O_Si_bridges": 42, "oxygens_on_one_Si": 12, "O_O_bonds": 0}, "structure_from_the_learned_potentials": {"cell_angstrom": [10.5, 10.5, 29.0], "elements": "O O O Si O O Si Si O O O O O O Si O O Si Si O O O Si O O Si Si Si Si O O O Si Si O O O O O O O O O Si O Si O O O O O O Si Si Si O Si O Si O Si O O Si O Si Si O O O O O O O Hf O O O Hf O O O Hf O O O O Hf Hf Hf O Hf Hf Hf O Hf Hf O Hf O Hf Hf O O O Hf Hf O O O O O Hf O O O Hf O O O Hf Hf O Hf O Hf Hf O O O O O O O O O Hf O O O O O O O O O O O O O Sc Sc O Sc O O O C Sc Sc O C O Sc O", "tags": "001010111011001110000110000011110101011110001100110011000111111100001100212122211211121222112121112111212212211112122212222121111112221122221212111111111111111111111", "positions_angstrom": [[1.993, 1.491, 8.769], [4.124, 2.274, 7.372], [4.287, 7.851, 12.611], [9.264, 4.665, 5.847], [8.785, 8.769, 9.842], [5.684, 2.677, 5.34], [5.005, 9.457, 9.346], [7.42, 2.827, 12.633], [8.308, 0.664, 10.324], [8.797, 4.752, 7.402], [7.145, 8.373, 11.934], [0.996, 5.68, 9.418], [2.145, 7.383, 7.832], [10.11, 0.345, 8.524], [7.575, 4.832, 10.456], [10.361, 8.172, 12.441], [3.184, 3.908, 9.495], [0.971, 0.713, 7.761], [4.201, 2.12, 5.766], [4.209, 0.537, 5.404], [8.827, 8.846, 5.857], [6.26, 1.838, 12.109], [8.737, 10.207, 9.085], [0.707, 1.694, 6.478], [6.186, 9.282, 5.836], [2.077, 8.446, 6.599], [9.853, 7.606, 6.167], [4.667, 9.713, 6.225], [4.85, 1.107, 11.694], [0.221, 0.172, 11.397], [9.046, 2.883, 17.92], [6.604, 4.588, 9.126], [0.854, 7.152, 8.796], [0.881, 1.344, 15.092], [7.365, 2.613, 7.471], [7.205, 4.277, 11.907], [4.688, 10.034, 7.813], [3.809, 8.514, 9.895], [4.932, 5.418, 16.151], [0.796, 8.351, 9.886], [3.644, 2.097, 11.333], [10.065, 7.369, 7.793], [2.804, 2.816, 5.193], [7.881, 3.848, 8.389], [5.216, 0.201, 10.357], [9.145, 0.699, 11.72], [1.689, 9.894, 7.204], [1.978, 3.761, 7.47], [1.473, 4.068, 11.445], [7.88, 6.407, 10.468], [3.549, 8.567, 5.924], [7.71, 10.076, 7.86], [3.402, 7.789, 11.292], [2.179, 4.952, 10.311], [2.926, 2.761, 8.339], [8.186, 3.61, 5.174], [1.425, 3.113, 6.085], [6.274, 8.415, 9.439], [7.643, 9.028, 13.304], [8.707, 10.218, 12.929], [7.487, 7.966, 10.416], [1.057, 10.278, 14.561], [8.925, 2.206, 12.25], [0.671, 9.0, 11.361], [9.304, 6.249, 5.431], [7.235, 2.443, 5.849], [7.643, 9.903, 6.25], [7.726, 0.898, 5.558], [8.728, 3.814, 9.795], [2.96, 6.262, 10.943], [0.268, 4.088, 5.514], [0.856, 7.983, 5.616], [8.279, 4.8, 23.773], [9.477, 8.26, 20.15], [1.735, 3.048, 23.397], [6.651, 4.214, 16.702], [8.277, 1.301, 23.769], [0.264, 10.049, 22.012], [9.65, 8.298, 22.298], [4.147, 1.3, 20.14], [6.346, 6.156, 18.905], [0.262, 3.05, 22.01], [5.43, 8.058, 18.451], [6.474, 9.733, 14.106], [9.052, 4.8, 19.992], [2.986, 10.055, 21.814], [4.173, 8.256, 20.157], [1.736, 10.048, 23.399], [1.736, 6.547, 23.393], [6.986, 6.548, 23.401], [3.939, 2.988, 18.057], [2.705, 2.874, 19.681], [4.402, 8.3, 22.296], [2.868, 9.95, 19.506], [3.03, 8.3, 23.765], [8.416, 10.064, 19.709], [8.068, 6.73, 19.749], [6.256, 3.394, 19.149], [6.982, 3.048, 23.398], [1.686, 1.099, 19.555], [8.107, 2.886, 19.703], [0.341, 8.322, 18.184], [0.587, 1.299, 23.825], [10.325, 7.889, 16.213], [3.03, 4.798, 23.764], [9.65, 1.298, 22.298], [8.484, 3.17, 15.863], [5.839, 8.302, 23.826], [5.512, 3.047, 22.008], [1.476, 1.544, 16.58], [9.448, 1.354, 20.205], [8.45, 8.085, 14.365], [5.401, 1.517, 18.422], [2.988, 6.55, 21.81], [1.112, 6.326, 18.527], [5.514, 6.55, 22.011], [4.397, 1.298, 22.298], [0.589, 4.801, 23.823], [9.446, 4.89, 16.129], [8.238, 10.049, 21.814], [6.985, 10.049, 23.398], [9.648, 4.799, 22.298], [8.28, 8.298, 23.771], [4.992, 4.774, 18.196], [0.589, 8.296, 23.824], [2.692, 6.704, 19.725], [5.792, 9.909, 15.898], [3.947, 6.64, 18.152], [1.618, 8.383, 20.032], [1.052, 3.499, 18.784], [9.685, 10.085, 18.177], [8.236, 6.549, 21.815], [0.264, 6.548, 22.004], [5.838, 4.798, 23.822], [7.051, 1.024, 19.455], [6.652, 8.333, 16.838], [4.401, 4.798, 22.294], [5.836, 1.298, 23.824], [2.983, 3.044, 21.811], [3.028, 1.3, 23.774], [3.759, 4.788, 20.022], [8.234, 3.052, 21.814], [6.992, 8.544, 19.649], [5.516, 10.05, 22.005], [9.782, 1.771, 15.379], [2.481, 5.121, 14.686], [6.904, 5.834, 15.161], [1.916, 7.34, 14.356], [4.28, 0.294, 12.953], [1.494, 2.23, 13.897], [3.411, 9.301, 13.71], [10.432, 8.704, 14.366], [4.712, 10.016, 18.235], [0.305, 1.476, 18.109], [6.212, 1.23, 16.643], [1.913, 9.425, 17.832], [9.026, 6.709, 18.045], [6.163, 5.173, 15.918], [1.84, 2.268, 12.001], [8.484, 6.918, 16.071], [7.431, 3.086, 14.209], [2.215, 6.219, 14.522], [2.23, 8.915, 11.853], [10.236, 4.88, 18.09], [4.03, 9.327, 15.551]]}, "structure_after_r2SCAN": {"cell_angstrom": [10.5, 10.5, 29.0], "elements": "O O O Si O O Si Si O O O O O O Si O O Si Si O O O Si O O Si Si Si Si O O O Si Si O O O O O O O O O Si O Si O O O O O O Si Si Si O Si O Si O Si O O Si O Si Si O O O O O O O Hf O O O Hf O O O Hf O O O O Hf Hf Hf O Hf Hf Hf O Hf Hf O Hf O Hf Hf O O O Hf Hf O O O O O Hf O O O Hf O O O Hf Hf O Hf O Hf Hf O O O O O O O O O Hf O O O O O O O O O O O O O Sc Sc O Sc O O O C Sc Sc O C O Sc O", "tags": "001010111011001110000110000011110101011110001100110011000111111100001100212122211211121222112121112111212212211112122212222121111112221122221212111111111111111111111", "positions_angstrom": [[1.993, 1.491, 8.769], [4.124, 2.274, 7.372], [4.364, 7.794, 12.548], [9.264, 4.665, 5.847], [8.806, 8.713, 9.8], [5.684, 2.677, 5.34], [5.021, 9.411, 9.322], [7.438, 2.736, 12.61], [8.325, 0.577, 10.353], [8.797, 4.752, 7.402], [7.195, 8.279, 11.915], [0.991, 5.681, 9.439], [2.145, 7.383, 7.832], [10.11, 0.345, 8.524], [7.618, 4.778, 10.478], [10.419, 8.058, 12.401], [3.174, 3.881, 9.518], [0.971, 0.713, 7.761], [4.201, 2.12, 5.766], [4.209, 0.537, 5.404], [8.827, 8.846, 5.857], [6.257, 1.813, 12.036], [8.75, 10.17, 9.078], [0.707, 1.694, 6.478], [6.186, 9.282, 5.836], [2.077, 8.446, 6.599], [9.853, 7.606, 6.167], [4.667, 9.713, 6.225], [4.859, 1.03, 11.69], [0.242, 0.093, 11.429], [9.036, 2.439, 17.914], [6.614, 4.555, 9.17], [0.854, 7.152, 8.796], [0.835, 1.046, 15.045], [7.365, 2.613, 7.471], [7.293, 4.223, 11.944], [4.688, 10.034, 7.813], [3.826, 8.454, 9.85], [4.906, 5.031, 16.125], [0.826, 8.358, 9.873], [3.6, 1.969, 11.348], [10.065, 7.369, 7.793], [2.804, 2.816, 5.193], [7.881, 3.848, 8.389], [5.222, 0.134, 10.354], [9.16, 0.588, 11.747], [1.689, 9.894, 7.204], [1.978, 3.761, 7.47], [1.48, 4.052, 11.48], [7.93, 6.351, 10.452], [3.549, 8.567, 5.924], [7.71, 10.076, 7.86], [3.45, 7.736, 11.251], [2.167, 4.929, 10.324], [2.926, 2.761, 8.339], [8.186, 3.61, 5.174], [1.425, 3.113, 6.085], [6.292, 8.365, 9.424], [7.72, 8.855, 13.307], [8.724, 10.095, 12.945], [7.517, 7.906, 10.382], [1.105, 9.989, 14.536], [8.94, 2.101, 12.266], [0.723, 8.948, 11.366], [9.304, 6.249, 5.431], [7.235, 2.443, 5.849], [7.643, 9.903, 6.25], [7.726, 0.898, 5.558], [8.752, 3.77, 9.782], [2.978, 6.217, 10.947], [0.268, 4.088, 5.514], [0.856, 7.983, 5.616], [8.214, 4.343, 23.766], [9.45, 7.81, 20.153], [1.669, 2.59, 23.39], [6.64, 3.87, 16.703], [8.211, 0.843, 23.762], [0.198, 9.591, 22.005], [9.584, 7.84, 22.291], [4.12, 0.856, 20.142], [6.313, 5.72, 18.918], [0.196, 2.592, 22.003], [5.421, 7.62, 18.437], [6.544, 9.482, 14.169], [9.022, 4.358, 19.979], [2.921, 9.598, 21.807], [4.142, 7.806, 20.146], [1.67, 9.591, 23.392], [1.67, 6.089, 23.386], [6.921, 6.09, 23.394], [3.928, 2.554, 18.054], [2.68, 2.439, 19.668], [4.336, 7.843, 22.289], [2.855, 9.512, 19.477], [2.964, 7.843, 23.758], [8.391, 9.609, 19.702], [8.053, 6.281, 19.72], [6.254, 2.957, 19.127], [6.917, 2.59, 23.391], [1.673, 0.661, 19.534], [8.091, 2.434, 19.692], [0.343, 7.892, 18.16], [0.521, 0.842, 23.818], [10.373, 7.461, 16.181], [2.964, 4.34, 23.757], [9.584, 0.841, 22.291], [8.422, 2.748, 15.86], [5.773, 7.844, 23.819], [5.446, 2.59, 22.001], [1.389, 1.242, 16.557], [9.426, 0.898, 20.199], [8.523, 7.852, 14.334], [5.396, 1.092, 18.438], [2.923, 6.092, 21.803], [1.081, 5.886, 18.52], [5.449, 6.092, 22.004], [4.331, 0.84, 22.291], [0.523, 4.344, 23.816], [9.408, 4.456, 16.131], [8.172, 9.591, 21.808], [6.919, 9.591, 23.391], [9.582, 4.341, 22.291], [8.214, 7.841, 23.764], [4.984, 4.341, 18.165], [0.523, 7.838, 23.817], [2.671, 6.251, 19.706], [5.817, 9.549, 15.934], [3.923, 6.201, 18.14], [1.6, 7.946, 19.982], [1.018, 3.07, 18.825], [9.654, 9.63, 18.166], [8.171, 6.091, 21.808], [0.198, 6.09, 21.997], [5.772, 4.341, 23.816], [7.032, 0.581, 19.481], [6.635, 7.926, 16.839], [4.335, 4.341, 22.287], [5.77, 0.84, 23.817], [2.917, 2.586, 21.804], [2.963, 0.842, 23.766], [3.738, 4.345, 20.028], [8.168, 2.594, 21.807], [6.975, 8.098, 19.633], [5.45, 9.592, 21.998], [9.714, 1.377, 15.3], [2.506, 4.827, 14.516], [6.882, 5.517, 15.176], [1.993, 7.074, 14.249], [4.384, 0.206, 12.982], [1.421, 1.975, 13.873], [3.462, 9.203, 13.669], [10.529, 8.379, 14.354], [4.717, 9.588, 18.225], [0.272, 1.037, 18.112], [6.294, 0.872, 16.693], [1.892, 9.037, 17.8], [8.992, 6.296, 18.003], [6.148, 4.828, 15.912], [1.804, 2.216, 11.985], [8.526, 6.546, 16.006], [7.4, 2.883, 14.204], [2.264, 5.937, 14.377], [2.284, 8.853, 11.843], [10.212, 4.44, 18.062], [4.045, 9.075, 15.523]]}, "run_times": ["melt and quench of 2 cells with the learned potential PET-MAD, 64 runs (165 atoms): 2,082 to 5,912 s each on 4 vCPUs (AMD EPYC, Intel Xeon).", "r²SCAN relaxation, 128 runs (165 atoms): 123 to 1,053 s each on 16 vCPUs (AMD EPYC, Intel Xeon).", "HSE06 single point, 4 runs (165 atoms): 531 to 640 s each on 16 vCPUs (AMD EPYC, Intel Xeon)."]}